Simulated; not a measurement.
{"formula": "Li4NH", "space_group": "I4_1/a", "property": "Seebeck coefficient against doping and temperature", "of": {"carriers": "electrons"}, "method": {"name": "Boltzmann equation at a constant relaxation time, on r²SCAN's bands with spin–orbit coupling", "program": "The DFT code and BoltzTraP2 26.3.1", "known_error": "In our only tests with gaps over 1 eV in r²SCAN, on three oxides and TiCoSb, whose gaps reach 2.2 eV, it fell short of all 14 measured coefficients, typically by a third."}, "notes": ["BoltzTraP2 interpolated the bands from 207 k-points that symmetry leaves distinct, and misses further points near the edges by about 1 meV.", "Each mass is that of one parabolic band with as many electrons and the same conductivity or Seebeck coefficient.", "The values without an axis are for grains of all orientations side by side.", "While one sign of carrier conducts, the coefficient depends on how the relaxation time changes with energy, and not on its length. The second set of values has scattering in proportion to the density of states, which in doped crystals missed measurements by more, nearly always falling short, and sometimes had the wrong sign.", "Doping only moves the Fermi level in the static crystal's bands, which is crude at 10²¹ per cm³. Phonon drag and polarons are left out, and whether the crystal can be so doped or so heated isn't calculated.", "The remaining notes are on the crystal's structure and ground state.", "The gap in r²SCAN is typically 20 to 30% too narrow, by our tests."], "structure": {"origin_choice": 2, "cell": {"a": 4.831, "c": 9.832}, "sites": [["Li", "16f", 0.1922, 0.0441, 0.2824], ["N", "4a", 0, 0.25, 0.125], ["H", "4b", 0, 0.25, 0.625]], "relaxed_in": "r²SCAN", "starting_structure": "a measured one from the Crystallography Open Database"}, "values": {"net_doping_per_cm3": [1e+18, 1e+19, 1e+20, 1e+21], "seebeck_coefficient_microvolt_per_K": {"300 K": [-408, -217, -72, -79], "600 K": [-512, -317, -155, -122], "900 K": [-615, -420, -249, -157]}, "seebeck_coefficient_with_scattering_by_density_of_states_microvolt_per_K": {"300 K": [-356, -171, -41, 60], "600 K": [-446, -252, -81, 35], "900 K": [-509, -312, -129, 2]}, "seebeck_coefficient_by_axis_microvolt_per_K": {"a": {"300 K": [-408, -217, -71, -92], "600 K": [-514, -320, -161, -135], "900 K": [-627, -432, -263, -169]}, "c": {"300 K": [-409, -218, -73, -51], "600 K": [-508, -313, -145, -90], "900 K": [-595, -399, -223, -128]}}, "conductivity_over_relaxation_time_1e18_per_ohm_m_s": {"300 K": [0.053, 0.52, 4.8, 30], "600 K": [0.049, 0.48, 4.4, 29], "900 K": [0.041, 0.4, 3.7, 27]}, "conductivity_over_relaxation_time_by_axis_1e18_per_ohm_m_s": {"a": {"300 K": [0.049, 0.49, 4.4, 31], "600 K": [0.045, 0.45, 4.1, 30], "900 K": [0.039, 0.38, 3.6, 29]}, "c": {"300 K": [0.061, 0.6, 5.6, 27], "600 K": [0.056, 0.55, 5.0, 25], "900 K": [0.044, 0.44, 3.9, 23]}}, "fermi_level_above_the_conduction_band_bottom_eV": {"300 K": [-0.06, 0.01, 0.14, 0.37], "600 K": [-0.17, -0.05, 0.11, 0.34], "900 K": [-0.33, -0.15, 0.05, 0.3]}, "conductivity_mass_in_electron_masses": {"300 K": [0.53, 0.54, 0.59, 0.95], "600 K": [0.58, 0.59, 0.64, 0.98], "900 K": [0.7, 0.7, 0.76, 1.0]}, "seebeck_mass_in_electron_masses": {"300 K": [0.52, 0.52, 0.53, 2.8], "600 K": [0.58, 0.58, 0.69, 2.3], "900 K": [0.86, 0.87, 1.0, 2.2]}, "highest_power_factor_over_relaxation_time_1e10_W_per_m_K2_s": {"300 K": 19, "600 K": 43, "900 K": 67}, "doping_at_that_power_factor_per_cm3": {"300 K": 1e+21, "600 K": 1e+21, "900 K": 1e+21}, "seebeck_coefficient_at_that_power_factor_microvolt_per_K": {"300 K": -79, "600 K": -122, "900 K": -157}, "with_a_coefficient_of_at_least_100_microvolt_per_K": {"highest_power_factor_over_relaxation_time_1e10_W_per_m_K2_s": {"300 K": 2.9}, "doping_at_that_power_factor_per_cm3": {"300 K": 3e+19}, "seebeck_coefficient_at_that_power_factor_microvolt_per_K": {"300 K": -136}}, "gap_of_these_bands_eV": 2.47}, "ground_state": {"method": "r²SCAN", "program": "dft", "energy_above_hull_meV_per_atom": 0, "magnetic_order": "none"}, "notes_on_the_results": {"notes": ["The bands have a gap of 2.47 eV, against a gap of 2.47 eV without spin–orbit coupling.", "Within 0.3 eV of their bottom, the conduction bands have minima at Γ (one valley).", "The highest power factor is sought among the dopings of 10¹⁷ to 10²¹ per cm³ that give the coefficient the carriers' own sign, and leave the Fermi level within 0.5 eV of the gap. At 300, 600 and 900 K it is still rising at one of those limits. At 300 K its coefficient is under 100 μV/K in size, so the carriers' own conduction of heat would leave a poor thermoelectric."]}, "run_times": {"this_property": ["r²SCAN+SOC single point with band energies, 3 runs (12 atoms, 75 k-points): from 5 s (bands at 21 k-points) to 10 s (bands at 159 k-points) on 16 vCPUs, summing to 22 s.", "BoltzTraP2, band interpolation and Boltzmann transport (12 atoms, 8 bands, 207 irreducible k-points): 8 s on 4 vCPUs (AMD EPYC).", "BoltzTraP2, band interpolation and search for valleys (12 atoms, 8 bands, 207 irreducible k-points): 3 s on 4 vCPUs (AMD EPYC).", "Together these used 6.6 vCPU-minutes."]}}